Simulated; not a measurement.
{"formula": "Tb2O3", "space_group": "C2/m", "property": "electric field gradients and quadrupole couplings", "method": {"name": "r²SCAN", "program": "our DFT code", "known_error": "In our tests on 74 crystals, 83 quadrupole couplings of various elements lay typically 10% from the measured ones, and within 25% four times in five, though small ones can be far off."}, "notes": ["The gradients are for atoms at rest. Vzz is the tensor's principal value of largest size. A coupling is the size of eQVzz/h, for the isotope's tabulated quadrupole moment Q (Stone, IAEA, INDC(NDS)-0833, 2021). A site's number counts its element's sites in the structure's order.", "Any hyperfine field from the 4f moments of Tb is left out.", "The remaining notes are on the crystal's structure and ground state.", "A real form can lie above another if it is made at high pressure or temperature. DFT can also misrank two forms, as r²SCAN puts rutile above anatase, and hcp Co above bcc.", "Tb is calculated as trivalent, with its 4f electrons held in the core, so their moment and levels are left out. Its PAW file is pslibrary's, regenerated with an added f projector that was set by agreement with VASP.", "Tb's filled 4f level can really lie above the anions' bands, and narrow the gap greatly.", "The gap in r²SCAN is usually too narrow, unless a real 4f level lies inside it."], "caution": "Some of these results are doubtful; see the notes after them.", "structure": {"cell": {"a": 13.984, "b": 3.515, "c": 8.656, "beta": 100.03}, "sites": [["Tb", "4i", 0.135, 0, 0.4872], ["Tb", "4i", 0.1906, 0, 0.1374], ["Tb", "4i", 0.4668, 0, 0.1872], ["O", "2a", 0, 0, 0], ["O", "4i", 0.0282, 0, 0.6562], ["O", "4i", 0.2946, 0, 0.3759], ["O", "4i", 0.3251, 0, 0.0294], ["O", "4i", 0.3718, 0, 0.7171]], "relaxed_in": "r²SCAN", "starting_structure": "a measured one from the Crystallography Open Database"}, "values": {"sites": {"Tb1": {"Vzz_1e21_V_per_m2": null}, "Tb2": {"Vzz_1e21_V_per_m2": null}, "Tb3": {"Vzz_1e21_V_per_m2": null}, "O1": {"Vzz_1e21_V_per_m2": -1.62, "asymmetry": 0.27, "Vzz_axis": "at 47° to its shortest bond (to Tb)", "isotope": "17O", "quadrupole_coupling_size_MHz": 1.0, "highest_NQR_line_MHz": 0.296}, "O2": {"Vzz_1e21_V_per_m2": 0.81, "asymmetry": 0.93, "Vzz_axis": "towards a neighbouring Tb", "isotope": "17O", "quadrupole_coupling_size_MHz": 0.502, "highest_NQR_line_MHz": 0.134}, "O3": {"Vzz_1e21_V_per_m2": 1.74, "asymmetry": 0.92, "Vzz_axis": "at 88° to its shortest bond (to Tb)", "isotope": "17O", "quadrupole_coupling_size_MHz": 1.08, "highest_NQR_line_MHz": 0.289}, "O4": {"Vzz_1e21_V_per_m2": -1.24, "asymmetry": 0.18, "Vzz_axis": "at 18° to its shortest bond (to Tb)", "isotope": "17O", "quadrupole_coupling_size_MHz": 0.767, "highest_NQR_line_MHz": 0.229}, "O5": {"Vzz_1e21_V_per_m2": -3.02, "asymmetry": 0.45, "Vzz_axis": "towards a neighbouring Tb", "isotope": "17O", "quadrupole_coupling_size_MHz": 1.87, "highest_NQR_line_MHz": 0.54}}}, "ground_state": {"method": "r²SCAN", "program": "our DFT code", "energy_above_hull_meV_per_atom": 23, "magnetic_order_without_4f_moments": "none"}, "notes_on_the_results": {"notes": ["In 10²¹ V/m², Vzz comes out as +3.02 (asymmetry 0.15) at Tb1, +14.4 (asymmetry 0.62) at Tb2 and +25.0 (asymmetry 0.77) at Tb3. That isn't given as a value, since the 4f electrons are frozen as a round shell, which leaves out their own gradient.", "By Löwdin's projections, O1's p orbital along the axis of Vzz holds 1.69 electrons, and the two across it 1.67 each on average; O3's p orbital along the axis of Vzz holds 1.66 electrons, and the two across it 1.67 each on average; O5's p orbital along the axis of Vzz holds 1.71 electrons, and the two across it 1.65 each on average. These counts move charge from anions to cations, so they compare only between sites with like neighbours, and to about 0.03 electron. In our tests an imbalance of under 0.2 electron followed the gradient poorly.", "Where the asymmetry is near 1, Vzz's sign and axis say little.", "The remaining notes are on the crystal's structure and ground state.", "The crystal lies 23 meV per atom above another structure of this formula, a measured one (COD 1537837) in space group Ia-3."]}, "run_times": {"this_property": ["Our DFT code, r²SCAN single point with electric field gradients (15 atoms, 225 k-points): 8 s on 16 vCPUs (AMD EPYC).", "Our DFT code, r²SCAN single point (15 atoms, 225 k-points): 10 s on 16 vCPUs (AMD EPYC).", "Together these used 4.8 vCPU-minutes."]}}